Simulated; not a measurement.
{"formula": "Zr3MoMn8", "space_group": "P1", "property": "magnetic ground state among collinear orders", "method": {"name": "r²SCAN", "program": "dft", "known_error": "On metals of V to Ni other than oxides and halides in our tests, it told rightly whether a magnet has a net moment or is an antiferromagnet in 82 of 96, made strong magnets' net moments 14% too large on average, and gave moments to 13 of 22 that have no magnetic order. Its competing phases and elements may have used any of our builds. Put on one zero, their energies agreed within 0.13 meV per atom in nine of ten, but about one magnetic run in fifty ended in another state."}, "notes": ["The moments are spins alone, and a site's is that within a sphere whose radius is about 0.4 of its atom's shortest bond.", "A label such as Zr1 counts that element's sites, in the structure's order.", "Moments that are too large can reverse the polarisation's sign, as they do in iron.", "In our tests r²SCAN made most magnetic metals' net moments too large, a few by over half. A weak moment can be several times too large, and even a large one may not be real.", "r²SCAN's large moments on Mn made several metals' volumes over 5% too large in our tests."], "caution": "Some of these results are doubtful; see the notes after them.", "structure": {"cell": {"a": 5.087, "b": 5.128, "c": 8.884, "alpha": 73.57, "beta": 73.64, "gamma": 60.67}, "sites": [["Zr", "1a", 0, 0, 0], ["Zr", "1a", 0.1182, 0.1292, 0.6206], ["Zr", "1a", 0.503, 0.5024, 0.4822], ["Mo", "1a", 0.6203, 0.6214, 0.1159], ["Mn", "1a", 0.0693, 0.5768, 0.8162], ["Mn", "1a", 0.0861, 0.5538, 0.2992], ["Mn", "1a", 0.0941, 0.0522, 0.2953], ["Mn", "1a", 0.3118, 0.3187, 0.0569], ["Mn", "1a", 0.5694, 0.077, 0.813], ["Mn", "1a", 0.5764, 0.5827, 0.8128], ["Mn", "1a", 0.592, 0.0479, 0.3018], ["Mn", "1a", 0.8094, 0.8133, 0.5553]], "relaxed_in": "r²SCAN", "starting_structure": "a calculated one from the Alexandria database"}, "values": {"magnetic_order": "ferrimagnetic", "kind_of_order_is_decided_in_this_method": false, "net_moment_μB_per_formula_unit": 4.92, "magnetisation_T": 0.3, "site_moments_μB": {"Zr1": -0.13, "Zr2": -0.57, "Zr3": -0.45, "Mo": 0.15, "Mn4": -3.17, "Mn8": 3.27, "Mn7": -3.23, "Mn3": 3.17, "Mn2": 3.18, "Mn1": 3.2, "Mn6": -3.18, "Mn5": 3.22}, "spin_polarisation_at_fermi_level_percent": -13, "list_of_orders": [{"order": "spins opposed in 2/3 of the Mn–Mn pairs at 2.49 Å, 2/3 at 2.51 Å, 2/3 at 2.56 Å, 2/3 at 2.63 Å and 2/3 at 4.42 Å (0.1 μB on Mo)", "energy_meV_per_magnetic_atom": -25}, {"order": "spins opposed in 2/3 of the Mn–Mn pairs at 2.49 Å, 2/3 at 2.51 Å, 2/3 at 2.56 Å, 2/3 at 2.63 Å and 1/3 at 4.42 Å (no moment on Mo)", "energy_meV_per_magnetic_atom": -22}, {"order": "spins opposed in 2/3 of the Mn–Mn pairs at 2.49 Å, 2/3 at 2.51 Å, 2/3 at 2.56 Å, half at 2.63 Å and 2/3 at 4.42 Å (0.1 μB on Mo)", "energy_meV_per_magnetic_atom": -20}, {"order": "spins opposed in all of the Mn–Mn pairs at 2.49 Å, all at 2.51 Å, 2/3 at 2.56 Å, 1/4 at 2.63 Å and 1/3 at 4.42 Å (0.1 μB on Mo)", "energy_meV_per_magnetic_atom": -14.7}, {"order": "spins opposed in all of the Mn–Mn pairs at 2.49 Å, all at 2.51 Å, none at 2.56 Å, none at 2.63 Å, all of the Mn–Mo pairs at 2.82 Å and all of the Mn–Mn pairs at 4.42 Å (1.1 μB on Mo)", "energy_meV_per_magnetic_atom": 0}]}, "ground_state": {"method": "r²SCAN", "program": "dft", "energy_above_hull_meV_per_atom": 73}, "notes_on_the_results": {"notes": ["By their coarse meshes of k-points, the list's energies can be several meV off.", "The polarisation is averaged over about 0.1 eV, and is negative since it favours the minority spin.", "The crystal's relaxation began in space group R3m with 12 atoms in the primitive cell, and didn't keep that symmetry.", "The magnetic order is undecided, since the lowest states are too close to rank with confidence. One of them has a net moment of 5.9 μB per formula unit, and the values are for another. Spins are opposed in all of the Mn3–Mn4 pairs at 2.47 Å and in all of the Mn2–Mn4 pairs at 2.48 Å.", "This is the lowest state found from 51 collinear starts. The list's distances and energies, per Mn, are from rougher runs with fewer k-points, on the structure relaxed from parallel spins. The order that ends lowest has 2/3 of Mn–Mn at 2.49 Å, 2/3 at 2.51 Å, 2/3 at 2.56 Å, half at 2.63 Å, 1/3 of Mn–Mo at 2.82 Å and 2/3 of Mn–Mn at 4.42 Å opposed. With the two compared states relaxed and with the full k-points, this state lies 65 meV per Mn below the state that parallel spins led to. Some spins of a parallel start turned over by themselves, so there is no relaxed parallel state to compare with. The list leaves out further states, from −19.0 up.", "By our own fit to the orders' energies, the couplings compete. So a non-collinear order, which this search leaves out, may be lower.", "This order ends lower than any in the list, after a relaxation that strains the crystal by up to 2.2% and shifts atoms by up to 0.12 Å."]}}